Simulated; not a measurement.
{"formula": "CoP4O12", "space_group": "P-1", "property": "orbital make-up of the electronic states", "method": {"name": "r²SCAN+U (U = 2.3 eV on Co), with Löwdin's projections of the states", "program": "our DFT code", "known_error": "In our tests on eleven compounds of Cr to Ni, VASP's U, which acts on other orbitals than our DFT code's, gave the d states 1 to 9 points more of the valence edge, in one made the lowest empty state another band's, and moved the d states' centre up by up to 0.4 eV and the anion's p down by up to 0.6 in the five where those were compared, while another choice of orbitals often changes a share by 10 to 60% of itself."}, "notes": ["Our DFT code projects the states on free atoms' orbitals, made orthogonal by Löwdin's method, and our own script averages over energy, so counts and shares are approximate.", "A shell's centre is the mean energy of the middle 80% of its filled states, over all its element's atoms, and its marks are the means around their 10% and 90% points. Its count includes its share of the bonds, so a formally empty shell has one too.", "Energies are from the valence-band top, and states are counted down to −12 eV. A shell may have gaps between its marks, so its centre is a mean and needn't be a level. Weight in a distant band can pull a mark far out, and the centre too.", "The U lowers the filled states of the shell that it acts on and raises the empty ones, so these figures depend on its size.", "The shares of the highest filled and the lowest empty state are means over any states that are degenerate with them. Those within 0.3 eV can differ, since a flatter band nearby can outweigh that state.", "The rest of the states lies in shells that aren't named, such as most elements' outer s, or in no orbital, as between the atoms. Most metals' empty p shells aren't projected on, so their neighbours' counts and shares take in part of that weight.", "The remaining notes are on the crystal's structure and ground state.", "In our tests on oxides, the gap in r²SCAN with a U missed measured ones by 0.5 eV on average, and was about as often too wide as too narrow.", "r²SCAN+U can choose the wrong magnetic order, or give one to a crystal that really has none.", "With a U, an order of the d orbitals can distort a crystal far more than it really does."], "caution": "Some of these results are doubtful; see the notes after them.", "values": {"filled_shells": {"Co 3d": {"electrons_per_atom": 6.7, "centre_eV": -4.76, "lower_mark_eV": -7.3, "upper_mark_eV": -1.2}, "P 3p": {"electrons_per_atom": 1.1, "centre_eV": -5.86, "lower_mark_eV": -10.2, "upper_mark_eV": -1.8}, "O 2p": {"electrons_per_atom": 5.0, "centre_eV": -3.02, "lower_mark_eV": -7.5, "upper_mark_eV": -0.6}}, "shares_within_0.3_eV_of_the_valence_band_top_percent": {"O 2p": 92, "Co 3d": 5, "P 3p": 1, "the rest": 2}, "shares_within_0.3_eV_of_the_conduction_band_bottom_percent": {"O 2p": 48, "Co 3d": 47, "P 3p": 2, "the rest": 3}, "shares_of_the_highest_filled_state_percent": {"O 2p": 95, "Co 3d": 3, "P 3p": 1, "the rest": 2}, "shares_of_the_lowest_empty_state_percent": {"O 2p": 74, "Co 3d": 18, "P 3p": 3, "the rest": 5}, "other_spins_edge_below_the_valence_band_top_eV": 0.02, "other_spins_edge_above_the_conduction_band_bottom_eV": 0.18, "top_and_bottom_have_opposite_spins": true}, "structure": {"cell": {"a": 7.182, "b": 7.642, "c": 9.141, "alpha": 107.93, "beta": 90.49, "gamma": 117.66}, "sites": [["Co", "1a", 0, 0, 0], ["Co", "1f", 0.5, 0, 0.5], ["P", "2i", 0.0605, 0.8132, 0.6237], ["P", "2i", 0.212, 0.4106, 0.919], ["P", "2i", 0.2533, 0.8134, 0.1257], ["P", "2i", 0.3072, 0.5914, 0.5785], ["O", "2i", 0.0265, 0.657, 0.156], ["O", "2i", 0.0287, 0.9314, 0.7738], ["O", "2i", 0.1353, 0.655, 0.6512], ["O", "2i", 0.17, 0.3484, 0.4842], ["O", "2i", 0.197, 0.3033, 0.0338], ["O", "2i", 0.2005, 0.9326, 0.53], ["O", "2i", 0.2292, 0.9468, 0.0443], ["O", "2i", 0.314, 0.6567, 0.0035], ["O", "2i", 0.3328, 0.3708, 0.7907], ["O", "2i", 0.4074, 0.7086, 0.4701], ["O", "2i", 0.4153, 0.9237, 0.2703], ["O", "2i", 0.4672, 0.6272, 0.7069]], "relaxed_in": "r²SCAN+U (U = 2.3 eV on Co)", "starting_structure": "a calculated one from the Alexandria database"}, "ground_state": {"method": "r²SCAN+U", "program": "our DFT code", "energy_above_hull_meV_per_atom": 76, "magnetic_order": "ferrimagnetic", "kind_of_order_is_decided_in_this_method": false}, "notes_on_the_results": {"notes": ["What a shell has below the lowest energy that is counted, as in the 2s bands of N, O and F, is left out, so its count can be short. That limit may run through a band here, so the marks and centres of P 3p may depend on it.", "The remaining notes are on the crystal's structure and ground state.", "The crystal's relaxation began in space group C2/c with 34 atoms in the primitive cell, and didn't keep that symmetry.", "The electrons with a U may settle in several states, and this is the lowest that a search found in this cell."]}, "run_times": {"this_property": ["Our DFT code, r²SCAN+U single point with density of states (34 atoms, 48 k-points, 567-point k-mesh for the density of states, spin-polarised): 6.3 min on 16 vCPUs (Intel Xeon)."]}}